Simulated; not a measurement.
{"formula": "Ti8MoSb2", "space_group": "Immm", "property": "electric field gradients and quadrupole couplings", "method": {"name": "r²SCAN", "program": "dft", "known_error": "In our tests on 74 crystals, none a known magnet or with a U, 83 quadrupole couplings lay typically 10% from the measured ones, but small ones can be far off, and in four salts with nearly degenerate d orbitals Fe's Mössbauer splittings were mostly 1.6 to 3 times too large."}, "notes": ["The gradients are for atoms at rest. Vzz is the tensor's principal value of largest size. A coupling is the size of eQVzz/h, for the isotope's tabulated quadrupole moment Q (Stone, IAEA, INDC(NDS)-0833, 2021). A site's number counts its element's sites in the structure's order.", "Spin–orbit coupling is left out, which can move the gradients at and beside Sb. In our tests it moved some heavy elements' by next to nothing, and Bi's in Bi₂Se₃ by over half.", "The gradients are those of the magnetic state, whose order, uneven filling of the orbitals or slight distortion can give a site a gradient or an asymmetry that the structure's symmetry forbids. Where it makes a site's atoms differ, the largest is given. An NQR line leaves out the hyperfine field of that order, which would split it."], "caution": "Some of these results are doubtful; see the notes after them.", "structure": {"cell": {"a": 4.682, "b": 6.253, "c": 13.443}, "sites": [["Ti", "4g", 0, 0.251, 0], ["Ti", "4i", 0, 0, 0.1707], ["Ti", "8l", 0, 0.2414, 0.3608], ["Mo", "2b", 0, 0.5, 0.5], ["Sb", "4j", 0.5, 0, 0.3166]], "relaxed_in": "r²SCAN", "starting_structure": "a calculated one from the Alexandria database"}, "values": {"sites": {"Ti1": {"Vzz_1e21_V_per_m2": 2.23, "asymmetry": 0.09, "isotope": "49Ti", "quadrupole_coupling_size_MHz": 13.3, "highest_NQR_line_MHz": 2.85}, "Ti2": {"Vzz_1e21_V_per_m2": 3.01, "asymmetry": 0.31, "isotope": "49Ti", "quadrupole_coupling_size_MHz": 18.0, "highest_NQR_line_MHz": 3.81}, "Ti3": {"Vzz_1e21_V_per_m2": 4.92, "asymmetry": 0.4, "isotope": "49Ti", "quadrupole_coupling_size_MHz": 29.4, "highest_NQR_line_MHz": 6.19}, "Mo": {"Vzz_1e21_V_per_m2": -16.1, "asymmetry": 0.07, "isotope": "95Mo", "quadrupole_coupling_size_MHz": 8.56, "highest_NQR_line_MHz": 2.56}, "Sb": {"Vzz_1e21_V_per_m2": 4.19, "asymmetry": 0.7, "Vzz_axis": "along b (towards a neighbouring Ti)", "isotope": "121Sb", "quadrupole_coupling_size_MHz": 55.1, "highest_NQR_line_MHz": 15.3}}}, "ground_state": {"method": "r²SCAN", "program": "dft", "energy_above_hull_meV_per_atom": 77, "magnetic_order": "antiferromagnetic"}, "notes_on_the_results": {"notes": ["By Löwdin's projections, Sb's p orbital along the axis of Vzz holds 1.29 electrons, and the two across it 1.32 each on average. These counts move charge from anions to cations, so they compare only between sites with like neighbours, and to about 0.03 electron. In our tests an imbalance of under 0.2 electron followed the gradient poorly.", "At Ti1, Ti2, Ti3 and Mo, a coarser mesh of k-points may change the gradient by up to a quarter, or by 0.04 × 10²¹ V/m² where it is small.", "The remaining notes are on the crystal's structure and ground state.", "Only some starts reach its moments, and DFT often gives such a metal moments that the real one lacks, so this one's may not be real."]}, "run_times": {"this_property": ["r²SCAN single point with electric field gradients, 2 runs (11 atoms, spin-polarised): 2.1 min (480 k-points) and 4.1 min (960 k-points) on 16 vCPUs (AMD EPYC).", "r²SCAN single point (11 atoms, 480 k-points, spin-polarised): 2.2 min on 16 vCPUs (AMD EPYC).", "Together these used 2.2 vCPU-hours."]}}